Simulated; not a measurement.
{"formula": "RbKRuCl6", "space_group": "P312", "property": "refractive index and optical absorption", "method": {"name": "r²SCAN+rVV10 by independent particles, moved to HSE06's gap, without excitons, local fields, phonons or spin–orbit coupling", "program": "dft", "known_error": "We have no test on magnets, and in our tests on 54 other crystals with direct gaps over 1.2 eV, it missed the refractive index measured below the gap by 3% on average."}, "notes": ["The onsets share the error of HSE06's gap. In our one test on a magnet of a 4d or 5d metal HSE06's gap was about 2 eV wider than the measured one, and in 44 magnetic insulators of 3d metals it missed by 0.7 eV on average.", "The remaining notes are on the crystal's structure and ground state.", "Without a U, the gap in r²SCAN+rVV10 of a compound with moments on an open d shell can be several times too narrow.", "r²SCAN+rVV10 can choose the wrong magnetic order, or give one to a crystal that really has none."], "caution": "Some of these results are doubtful; see the notes after them.", "values": {"refractive_index_at_long_wavelengths": 1.79, "electronic_permittivity": 3.19, "refractive_index_at_589_nm": 1.85, "refractive_index_at_589_nm_by_polarisation": {"across c": 1.85, "along c": 1.87}, "birefringence_at_long_wavelengths": 0.03, "birefringence_at_589_nm": 0.045, "abbe_number": null, "onset_of_direct_absorption_at_1_per_μm_eV": 2.51, "onset_above_band_gap_eV": 0.63, "onset_of_direct_absorption_at_10_per_μm_eV": 3.03, "direct_absorption_at_589_nm_per_μm": 0.16, "efficiency_of_an_ideal_solar_cell_0.5_μm_thick_by_direct_absorption_percent": 7.7}, "structure": {"cell": {"a": 7.314, "c": 6.184}, "sites": [["Rb", "1a", 0, 0, 0], ["K", "1d", "1/3", "2/3", 0.5], ["Ru", "1f", "2/3", "1/3", 0.5], ["Cl", "6l", 0.4077, 0.0728, 0.7206]], "relaxed_in": "r²SCAN+rVV10", "starting_structure": "a calculated one from the Alexandria database"}, "ground_state": {"method": "r²SCAN+rVV10", "program": "dft", "energy_above_hull_meV_per_atom": 115, "magnetic_order": "antiferromagnetic"}, "notes_on_the_results": {"notes": ["Every transition is moved up by 1.38 eV, which makes the least direct gap 1.88 eV, as in HSE06. That is also its band gap.", "The transition across r²SCAN+rVV10's least direct gap is forbidden or nearly so: its Kane energy 2|p|²/m is under 0.01 eV. No transition at that point up to 3.0 eV higher has a mean Kane energy of 1 eV.", "Direct absorption that is under 1 per μm, but can still matter in a thick piece, begins at the least direct gap of 1.88 eV.", "Some polarisation reaches 1 per μm at 1.98 eV, and each has done so by 2.51 eV. But they don't all reach it at once until 3.02 eV. By axis, it is first reached at 2.50 eV across c and 2.94 eV along c.", "Up to 9 eV, the mean ε₂, smoothed by 0.1 eV, has 5 peaks, of which the lowest in energy and the most prominent are 0.14 at 2.6 eV, 3.5 at 3.8 eV, 3.4 at 5.5 eV and 5.8 at 6.8 eV.", "Light of 589 nm lies above the direct gap, so the index there is the real part of a complex one, which we haven't tested and which can change fast with the wavelength. The mean index rises by 0.0897 from 656 to 486 nm, for an Abbe number of 9.5, which doesn't count, since the crystal absorbs at or near those wavelengths.", "Sunlight (AM1.5G) offers 17.4 mA/cm² above the band gap of 1.88 eV, of which a film 500 nm thick on a mirror, with no reflection at its front, absorbs 5.4. With only the radiative loss of a perfect absorber with that gap, a film's efficiency would be 7.7%. That is as uncertain as the absorption near the edge.", "The shift exceeds the gap that it corrects, so the strength of the absorption near the edge is uncertain. Where that absorption is strong, the index is uncertain too, even at long wavelengths. In a magnet one shift for all transitions is crude, and those within an ion's own shell, which colour many such crystals, are missing. Its magnetic order, with its orbitals, has less symmetry than the given structure, and so adds to any difference between polarisations. Domains, or warmth, would average that part out.", "The order of its spins splits polarisations that the given structure makes alike, so the spread of the onsets is unsure, and the birefringence may owe something to that order.", "The remaining notes are on the crystal's structure and ground state.", "In its magnetic order, a distortion strains the crystal by up to 0.4% and shifts atoms by up to 0.03 Å, which is averaged out in the structure that is given.", "The ground state leaves out spin–orbit coupling, which is strong on Ru, and can change or remove the moments, and with them the order and any gap."]}, "run_times": {"this_property": ["HSE06 single point with band energies (18 atoms, 18 k-points, bands at 4 k-points, spin-polarised): 37 s on 32 vCPUs (AMD EPYC).", "r²SCAN+rVV10 single point with independent-particle optics (18 atoms, 75 k-points, 186 bands, k·p interpolation between the k-points, spin-polarised): 58 s on 16 vCPUs (AMD EPYC).", "r²SCAN+rVV10 single point with independent-particle optics (18 atoms, 75 k-points, 1 k-point for the optics, 40 empty bands, spin-polarised): 38 s on 16 vCPUs (AMD EPYC).", "Together these used 45 vCPU-minutes."]}}